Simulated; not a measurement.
{"formula": "La2AgP2O", "space_group": "C2/m", "property": "surface energy and band edges", "of": {"face": "(2 0 -1)", "termination": "La, with P at 0.21 Å beneath it as cut"}, "method": {"name": "r²SCAN on a slab, with HSE06 for the band edges that are marked so", "program": "dft", "known_error": "In our tests on ten faces, ionisation energies were on average 0.4 eV off in HSE06 and 0.8 in r²SCAN, and up to 1.1 and 1.7 too low (MgO), and seven faces' affinities 0.3 and 0.4 eV off on average, and up to 0.9 and 1.2; the surface energy is untested."}, "notes": ["The band edges given are the crystal's own.", "Broken P–P bonds may be left dangling, and a face that rebonds can have a far lower energy and other band edges.", "The surface stress is rough: in our test on one face of a metal, it went from 0.8 to 1.9 N/m with the mesh and the thickness.", "The cut breaks 17.9 La–P (3.27 to 3.35 Å) and 3.0 P–P (2.21 Å) bonds per nm², besides 11.9 La–Ag (3.33 Å) contacts, for the two new faces together.", "The slab is bare and stoichiometric. A learned potential (PET-OMat) chose its cut and starting positions, from which r²SCAN relaxed it, with its middle held. A reconstruction may have been missed.", "The remaining notes are on the crystal's structure and ground state.", "r²SCAN puts Cu's and Ag's filled d levels too high, so such a compound's gap is typically 0.6 to 1.1 eV too narrow, and can close."], "caution": "Some of these results are doubtful; see the notes after them.", "values": {"surface_energy_J_per_m2": 1.03, "ionisation_energy_eV": 3.97, "electron_affinity_eV": 3.61, "ionisation_energy_hse06_eV": 4.14, "electron_affinity_hse06_eV": 3.57, "work_function_eV": 4.21, "gap_at_face_eV": 0.0, "tensile_surface_stress_averaged_over_directions_N_per_m": 1.8, "outer_atoms_move_out_from_slab_middle_A": {"La": -0.09}}, "structure": {"cell": {"a": 15.312, "b": 4.34, "c": 10.157, "beta": 131.01}, "sites": [["La", "4i", 0.1339, 0, 0.3119], ["La", "4i", 0.1726, 0, 0.7307], ["Ag", "4i", 0.4109, 0, 0.1223], ["P", "4i", 0.1517, 0, 0.0312], ["P", "4i", 0.454, 0, 0.55], ["O", "4i", 0.278, 0, 0.6286]], "relaxed_in": "r²SCAN", "starting_structure": "a calculated one, made by putting other elements into a structure from the Materials Project or the Crystallography Open Database and relaxing it with the learned potential PET-OMat", "slab": {"atoms": 36, "thickness_A": 22.8, "surface_cell": {"a": 4.34, "b": 8.03, "gamma": 74.3}}}, "ground_state": {"method": "r²SCAN", "program": "dft", "energy_above_hull_meV_per_atom": 6, "magnetic_order": "none"}, "notes_on_the_results": {"notes": ["The face has states of its own at the Fermi level. Moments or a larger reconstruction could open a gap and lower the energy.", "In the slab's middle the Fermi level lies 0.2 eV under the crystal's gap. In a thick crystal, charge would pass between the face and the inside and bend the bands, so the ionisation energy and the affinity may be too low by about as much.", "HSE06 was run on a mesh that is coarse for a slab with no gap, so its band edges are less sure.", "Another cut of this face, which the learned potential puts about as low or lower, wasn't calculated to the end or failed a check."]}, "run_times": {"this_property": ["The learned potential PET-OMat, first guess at the structure, which DFT may not use (12 atoms): 6 s on 4 vCPUs (Intel Xeon).", "The learned potential PET-OMat, screening and relaxations of candidate slabs, 3 runs (at most 128 atoms): from 40 s (1 face) to 5.3 min (14 faces) on 16 vCPUs, summing to 6.8 min.", "r²SCAN relaxation in a fixed cell, 7 runs (cell with vacuum): from 40 s (24 atoms, 18 k-points, 6 steps) to 3.1 min (96 atoms, 6 k-points, 7 steps) on 16 vCPUs (Intel Xeon), summing to 12 min.", "r²SCAN single point, 13 runs: from 17 s (24 atoms, 15 k-points, cell with vacuum) to 2.8 min (36 atoms, 91 k-points, cell with vacuum) on 16 vCPUs (Intel Xeon), summing to 16 min.", "r²SCAN single point, 2 runs (12 atoms): 37 s (154 k-points) and 42 s (140 k-points) on 4 vCPUs (Intel Xeon).", "r²SCAN single point with band energies, 2 runs (bands at 14 k-points, cell with vacuum): 2.5 min (72 atoms, 14 k-points) and 2.7 min (96 atoms, 9 k-points) on 16 vCPUs (Intel Xeon).", "r²SCAN single point with band energies, 2 runs (12 atoms, bands at 1 k-point): 19 s (72 k-points) and 19 s (81 k-points) on 4 vCPUs (Intel Xeon).", "HSE06 single point with band energies (12 atoms, 72 k-points, bands at 3 k-points): 51 s on 16 vCPUs (Intel Xeon).", "HSE06 single point (12 atoms, 72 k-points): 4.2 min on 16 vCPUs (AMD EPYC).", "HSE06 single point, 3 runs (cell with vacuum): from 3.0 min (24 atoms, 15 k-points) to 6.8 min (48 atoms, 4 k-points) on 16 vCPUs (Intel Xeon), summing to 13 min.", "Together these used 16 vCPU-hours.", "These runs were for 4 cuts of its faces together."]}}